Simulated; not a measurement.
{"formula": "La6SnO12", "space_group": "P-1", "property": "Mössbauer parameters", "of": {"nucleus": "119Sn"}, "method": {"name": "r²SCAN", "program": "dft", "known_error": "In our tests its isomer shifts missed 27 measured ones by 0.12 mm/s on average, and its splittings were typically a quarter off, and too large for tin(II)."}, "notes": ["The parameters are for atoms at rest. Velocities are for the γ ray of 23.87 keV. The splitting has the sign of eQVzz, for the excited level's tabulated quadrupole moment Q of −132 mb (Stone, IAEA, INDC(NDS)-0833, 2021).", "The hyperfine field rests on the calculated magnetic order, leaves out its orbital and dipolar parts, and isn't given as a value. At Sb in Pd₂MnSb it was 15% too large (Phys. Rev. C 13, OSTI 7362589).", "The isomer shift is against CaSnO₃ or SnO₂, from the density at the nucleus by a straight line that is fitted to the measured shifts of 27 sites. How well it ranks similar crystals hasn't been tested.", "Spin–orbit coupling is left out, which can move the gradients at and beside Sn. In our tests it moved some heavy elements' by next to nothing, and Bi's in Bi₂Se₃ by over half.", "The gradients are those of the magnetic state, whose order, uneven filling of the orbitals or slight distortion can give a site a gradient or an asymmetry that the structure's symmetry forbids.", "The remaining notes are on the crystal's structure and ground state.", "Without a U, r²SCAN can turn an insulating oxide or halide with moments into a metal.", "r²SCAN can give a metal moments that are too large, or that the real one lacks, and can choose the wrong order."], "caution": "The crystal's structure or ground state is in some doubt; see the notes after the results.", "structure": {"cell": {"a": 6.768, "b": 6.866, "c": 6.971, "alpha": 98.91, "beta": 101.46, "gamma": 96.77}, "sites": [["La", "2i", 0.1483, 0.6084, 0.2817], ["La", "2i", 0.2963, 0.1352, 0.5986], ["La", "2i", 0.3901, 0.7045, 0.8585], ["Sn", "1a", 0, 0, 0], ["O", "2i", 0.0449, 0.7013, 0.9376], ["O", "2i", 0.0606, 0.9586, 0.2959], ["O", "2i", 0.154, 0.4407, 0.5753], ["O", "2i", 0.2965, 0.0647, 0.9554], ["O", "2i", 0.4119, 0.8224, 0.5612], ["O", "2i", 0.4566, 0.5986, 0.1808]], "relaxed_in": "r²SCAN", "starting_structure": "a calculated one from the Alexandria database"}, "values": {"sites": {"Sn": {"isomer_shift_mm_per_s": 0.2, "quadrupole_splitting_mm_per_s": -0.73, "Vzz_1e21_V_per_m2": 8.75, "asymmetry": 0.14, "Vzz_axis": "at 56° to its shortest bond (to O)", "contact_hyperfine_field_T": null}}}, "ground_state": {"method": "r²SCAN", "program": "dft", "energy_above_hull_meV_per_atom": 102, "magnetic_order": "antiferromagnetic"}, "notes_on_the_results": {"notes": ["At Sn the calculation gives a contact hyperfine field of size 12.9 T.", "By Löwdin's projections, Sn's valence shell holds 0.84 s and 1.48 p electrons, of which the p orbital along the axis of Vzz holds 0.48 electrons, and the two across it 0.50 each on average. These counts move charge from anions to cations, so they compare only between sites with like neighbours, and to about 0.03 electron. In our tests an imbalance of under 0.2 electron followed the gradient poorly. In a few test crystals an s electron was worth about +3.6 mm/s of shift, and a p electron −0.4.", "The remaining notes are on the crystal's structure and ground state.", "The crystal's relaxation began in space group R-3 with 19 atoms in the primitive cell, and didn't keep that symmetry.", "Against the structure on which the magnetic orders were first compared, the lowest one's relaxation strains the crystal by up to 3.3% and shifts atoms by up to 0.17 Å.", "The ground state's Fermi level lies about 0.2 eV below a gap of about 0.6 eV, with 2 holes between them for every 38 atoms."]}, "run_times": {"this_property": ["r²SCAN single point with electric field gradients, 2 runs (38 atoms, spin-polarised): 62 s (108 k-points) and 1.7 min (192 k-points) on 16 vCPUs (AMD EPYC).", "r²SCAN single point (38 atoms, 216 k-points, spin-polarised): 5.0 min on 16 vCPUs (AMD EPYC).", "Together these used 2.0 vCPU-hours."]}}